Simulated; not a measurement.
{"formula": "TlNbO(P2O7)", "space_group": "P2_1/c", "property": "Bader charges", "method": {"name": "r²SCAN, with Bader's analysis of the density", "program": "our DFT code", "known_error": "In our tests on over 100 crystals, our DFT code's and VASP's mean charges of an element differed by 0.01 e in the median, and by about 0.3 e at most, in perchlorates, where our DFT code's match a calculation with all the electrons."}, "notes": ["Sites are numbered by element in the order of the structure's list, and are given only where an element's atoms differ by 0.05 e or more.", "A Bader charge is not an oxidation state: in a salt it's usually smaller, and in an alloy it also counts how the atoms share the space.", "Our own script averages the atoms' charges, and gives any maximum of the density on a bond between two like atoms of a non-metal or metalloid to those atoms.", "The values leave out spin–orbit coupling.", "The remaining notes are on the crystal's structure and ground state.", "In a wide-gap oxide of Ti, V, Nb, Ta, Mo or W, the gap in r²SCAN is typically 0 to 15% below the measured edge of absorption, by our tests."], "caution": "The crystal's structure or ground state is in some doubt; see the notes after the results.", "structure": {"cell": {"a": 5.081, "b": 12.828, "c": 12.047, "beta": 111.08}, "sites": [["Tl", "4e", 0.2454, 0.1147, 0.0221], ["Nb", "4e", 0.4061, 0.0736, 0.7029], ["P", "4e", 0.0797, 0.7516, 0.7915], ["P", "4e", 0.191, 0.0865, 0.3867], ["O", "4e", 0.0632, 0.5157, 0.134], ["O", "4e", 0.0759, 0.2002, 0.3401], ["O", "4e", 0.1589, 0.2017, 0.6762], ["O", "4e", 0.2351, 0.6663, 0.3761], ["O", "4e", 0.2557, 0.6651, 0.7649], ["O", "4e", 0.3558, 0.0504, 0.3092], ["O", "4e", 0.3653, 0.1011, 0.5152], ["O", "4e", 0.4551, 0.0541, 0.8517]], "relaxed_in": "r²SCAN", "starting_structure": "a calculated one from the Materials Project"}, "values": {"mean_charges_e": {"Tl": 0.86, "Nb": 2.92, "P": 3.89, "O": -1.45}, "charges_of_unlike_sites_e": {"O1": -1.48, "O2": -1.6, "O3": -1.48, "O4": -1.53, "O5": -1.48, "O6": -1.48, "O7": -1.54, "O8": -0.99}, "mean_basin_volumes_Å3": {"Tl": 30.8, "Nb": 9.2, "P": 2.8, "O": 16.4}}, "ground_state": {"method": "r²SCAN", "program": "our DFT code", "energy_above_hull_meV_per_atom": 5, "magnetic_order": "none"}, "notes_on_the_results": {"notes": ["The basins leave out 4% of the cell, where the density is under 0.001 electrons per bohr³.", "The remaining notes are on the crystal's structure and ground state.", "The crystal lies 5 meV per atom above another structure of this formula, one from OQMD in space group C2/m."]}, "run_times": {"this_property": ["Our DFT code, r²SCAN single point with Bader charges (48 atoms, 48 k-points): 51 s on 16 vCPUs (AMD EPYC)."]}}